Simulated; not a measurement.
{"material": "amorphous Zn₄₉Ge₂₂Hf₁₇Sn₁₂ oxide", "nominal_atomic_percent": {"Ge": 8.76, "Hf": 6.77, "O": 60.16, "Sn": 4.78, "Zn": 19.52}, "how_its_cells_were_made": "The learned potential PET-MAD-S 1.6 cooled 6 melts of about 102 atoms (starting temperature 3100 to 3700 K) at 68 to 81 K/ps, with its pressure corrected to DFT's, to 45% of their starting temperature, and then to 300 K in a few ps. VASP, in r²SCAN+rVV10 without spin, then relaxed each glass's atoms and volume at 0 K. Springs kept the hot anions from pairing. So fast a quench leaves more disorder than a real glass has, and the composition may really crystallise or unmix.", "cells": 6, "density": {"method": "The volume that VASP's r²SCAN+rVV10 gave after the learned potential's quench.", "known_error": "It was 4% from the measured density (root mean square) in 45 oxide glasses and dense films.", "g_per_cm3": 6.34}, "thermal_conductivity": {"method": "Calculated by the harmonic theory of Allen and Feldman, in r²SCAN+rVV10 without spin, by our plane-wave PAW DFT code. That relaxed each cell's atoms again at its volume, to 0.003 eV/Å, and found its force constants by perturbation theory, at 500 eV and Γ. They were interpolated to 4×4×4 wavevectors, with the long-ranged forces of the Born charges. A mode's diffusivity sums its couplings to the others by the heat flux, and we gave that sum's delta function a Gaussian's standard deviation of 0.96 to 1 meV, which is four spacings of the lower half of the modes. The modes have Bose–Einstein statistics, and the structure is frozen at every temperature. Anharmonicity, the long free paths of sound waves, any electrons' heat and a film's interfaces are left out.", "known_error": "It usually reads low, and it failed its check on films. For about 55 bulk oxide glasses at room temperature, it gave a median 0.8 of the measured value, and 0.65 to 1.1 for eight in ten. About a quarter of those were measured as diffusivities, which we multiplied by our own heat capacities. For 19 oxide and nitride films the median was 0.8 too, but that range was 0.5 to 1.6, and it predicted the changes between one laboratory's films no better than assuming none. In–Zn and In–Ga–Zn oxides read 0.45 to 0.75, and no oxide of Hf or Zr could be checked. Other temperatures are nearly unchecked, and the cold values can be much lower still, as Si₃N₄'s was at 100 K.", "numerical_tests": "In tests on three to fourteen oxide cells each, other k-points, a higher cutoff or HSE06 moved the value at 300 K by under 2%. Twice the atoms moved Al₂O₃'s by 2%, and SiO₂'s by −1 ± 8%. VASP's force constants, with our own sum, agreed within 3% in two cells.", "at_300_k_w_per_m_k": 0.756, "its_standard_error_over_the_cells": 0.02, "by_cell_at_300_k_w_per_m_k": {"1": 0.755, "2": 0.839, "3": 0.75, "4": 0.77, "5": 0.761, "6": 0.657}, "thermal_diffusivity_at_300_k_mm2_per_s": 0.291, "by_temperature_w_per_m_k": {"100 K": 0.418, "150 K": 0.553, "200 K": 0.646, "250 K": 0.71, "300 K": 0.756, "400 K": 0.812, "500 K": 0.842, "600 K": 0.861}}, "minimum_thermal_conductivity": {"method": "Cahill and Pohl's formula, for comparison, with the speeds of sound from Voigt's averages of VASP's r²SCAN+rVV10 elastic constants. For those a learned potential proposed how the ions follow a strain.", "known_error": "For about 75 oxides and nitrides, the value at 300 K was a median 1.0 times the measured one, and 0.7 to 1.6 for eight in ten. Such cells' Young's moduli average about a fifth under the measured ones, so the speeds are probably a tenth low.", "longitudinal_and_transverse_speeds_km_per_s": [4.89, 2.53], "at_300_k_w_per_m_k": 0.94, "at_high_temperature_w_per_m_k": 1.0}, "thermodynamics": {"method": "Our harmonic sums over the same r²SCAN+rVV10 modes of our DFT code, at constant volume.", "known_error": "They weren't checked against measurements. They leave out anharmonicity, expansion, the glass transition and the configurational entropy.", "heat_capacity_j_per_g_k": {"100 K": 0.183, "150 K": 0.265, "200 K": 0.327, "250 K": 0.374, "300 K": 0.409, "400 K": 0.453, "500 K": 0.479, "600 K": 0.495}, "vibrational_entropy_at_300_k_j_per_k_and_mole_of_atoms": 21.1, "zero_point_energy_mev_per_atom": 66.5}, "vibrations": {"method": "Our sums over the same harmonic r²SCAN+rVV10 modes and Allen–Feldman diffusivities of our DFT code, with the cells pooled. A participation ratio is 1 where all atoms share a mode's energy equally.", "known_error": "They weren't checked against measurements. In four cells of various glasses, VASP's wavenumbers agreed within about 5 cm⁻¹ (root mean square). So small a cell describes the lowest band poorly, and overstates a localised mode's participation ratio.", "columns": ["per cent of the modes", "their mean diffusivity in mm²/s", "per cent of the conductivity at 300 K", "their mean participation ratio at Γ", "per cent of the infrared intensity at Γ, by the Born charges of every cell"], "by_wavenumber_per_cm": {"0 to 50": [1.9, 0.744, 6.4, 0.19, 0.2], "50 to 100": [9.0, 0.413, 16.5, 0.26, 1.0], "100 to 150": [11.3, 0.353, 17.4, 0.32, 1.8], "150 to 200": [9.6, 0.34, 13.9, 0.38, 3.9], "200 to 250": [8.9, 0.305, 11.0, 0.41, 5.6], "250 to 300": [7.8, 0.242, 7.4, 0.39, 6.8], "300 to 350": [6.4, 0.198, 4.7, 0.32, 7.6], "350 to 400": [5.7, 0.202, 4.0, 0.27, 10.5], "400 to 450": [5.8, 0.229, 4.2, 0.25, 13.6], "450 to 500": [5.9, 0.232, 4.1, 0.24, 11.6], "500 to 550": [5.4, 0.227, 3.4, 0.23, 8.3], "550 to 600": [4.4, 0.208, 2.3, 0.2, 5.7], "600 to 650": [3.8, 0.177, 1.5, 0.16, 4.9], "650 to 700": [3.7, 0.155, 1.2, 0.14, 5.5], "700 to 750": [3.9, 0.148, 1.0, 0.14, 5.7], "750 to 800": [3.5, 0.13, 0.7, 0.11, 3.9], "800 to 850": [2.0, 0.072, 0.2, 0.06, 2.2], "850 to 900": [1.0, 0.035, 0.0, 0.04, 1.0], "900 to 950": [0.1, 0.001, 0.0, 0.02, 0.0]}}, "dielectric_response": {"method": "Perturbation theory in r²SCAN+rVV10 by our DFT code, on a shifted 2×2×2 mesh, with the ions' part from the harmonic modes at Γ. One soft mode can dominate that part in a cell, so these are medians over every cell.", "known_error": "These weren't themselves checked against measurements. In 356 oxide cells both constants were a median 2% above those of a method in VASP, whose static constant erred by about 25% against measured oxides. That one was 1.6 to 1.8 times too high for five of nine films with much La or Zr, and only 0.4 to 0.6 of the four highest measured constants, those of Nb₂O₅, SrTa₂O₆, LaLuO₃ and a bismuth borate.", "electronic_dielectric_constant": 3.9, "static_dielectric_constant": 13.8, "mean_born_charges_e": {"Ge": 3.51, "Hf": 4.8, "O": -2.09, "Sn": 4.0, "Zn": 2.21}}, "run_times": ["r²SCAN+rVV10 relaxation, perturbation theory with a field and Allen–Feldman sums in our DFT code, 6 runs (100 to 103 atoms): 518 to 818 s each on 16 vCPUs (AMD EPYC)."]}